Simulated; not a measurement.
{"formula": "Ti2VIr3", "space_group": "Pmmm", "property": "Bader charges", "method": {"name": "r²SCAN, with Bader's analysis of the density", "program": "our DFT code", "known_error": "In our tests on over 100 crystals, our DFT code's and VASP's mean charges of an element differed by 0.01 e in the median, and by about 0.3 e at most, in perchlorates, where our DFT code's match a calculation with all the electrons."}, "notes": ["Sites are numbered by element in the order of the structure's list, and are given only where an element's atoms differ by 0.05 e or more.", "A Bader charge is not an oxidation state: in a salt it's usually smaller, and in an alloy it also counts how the atoms share the space.", "Our own script averages the atoms' charges, and gives any maximum of the density on a bond between two like atoms of a non-metal or metalloid to those atoms.", "Electrons between the atoms, as in an electride, count as an atom's unless the density has a maximum there.", "The values leave out spin–orbit coupling.", "The remaining notes are on the crystal's structure and ground state.", "r²SCAN can give a metal moments that are too large, or that the real one lacks, and can choose the wrong order."], "caution": "The crystal's structure or ground state is in some doubt; see the notes after the results.", "structure": {"cell": {"a": 2.875, "b": 5.772, "c": 10.493}, "sites": [["Ti", "4u", 0, 0.243, 0.3314], ["V", "2m", 0, 0.2735, 0], ["Ir", "1d", 0.5, 0, 0.5], ["Ir", "1h", 0.5, 0.5, 0.5], ["Ir", "2s", 0.5, 0, 0.1475], ["Ir", "2t", 0.5, 0.5, 0.1712]], "relaxed_in": "r²SCAN", "starting_structure": "a calculated one from the Alexandria database"}, "values": {"mean_charges_e": {"Ti": 1.52, "V": 1.26, "Ir": -1.43}, "charges_of_unlike_sites_e": {"Ir1": -1.59, "Ir2": -1.46, "Ir3": -1.34, "Ir4": -1.43}, "mean_basin_volumes_Å3": {"Ti": 9.0, "V": 9.0, "Ir": 20.1}}, "ground_state": {"method": "r²SCAN", "program": "our DFT code", "energy_above_hull_meV_per_atom": 70, "magnetic_order": "ferromagnetic", "kind_of_order_is_decided_in_this_method": false}, "notes_on_the_results": {"notes": ["The remaining notes are on the crystal's structure and ground state.", "The crystal's relaxation began in space group P4/mmm with 6 atoms in the primitive cell, and didn't keep that symmetry.", "The magnetic order is undecided, since an order that lay near or below parallel spins in rougher runs has no final run on this structure."]}, "run_times": {"this_property": ["Our DFT code, r²SCAN single point with Bader charges (24 atoms, 288 k-points, spin-polarised): 2.9 min on 16 vCPUs (Intel Xeon)."]}}